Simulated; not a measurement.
{"formula": "Cs2Ca2InCl7", "space_group": "I4/mmm", "property": "band gap", "method": {"name": "HSE06, without phonons or spin–orbit coupling, but for the values that name the coupling", "program": "dft"}, "notes": ["Coordinates of k are in the reciprocal axes of the conventional cell."], "structure": {"cell": {"a": 5.318, "c": 27.539}, "sites": [["Cs", "4e", 0, 0, 0.1815], ["Ca", "4e", 0, 0, 0.403], ["In", "2a", 0, 0, 0], ["Cl", "2b", 0, 0, 0.5], ["Cl", "4e", 0, 0, 0.3053], ["Cl", "8g", 0, 0.5, 0.0919]], "relaxed_in": "r²SCAN+rVV10", "starting_structure": "a calculated one from the Alexandria database"}, "values": {"band_gap_eV": 5.29, "gap_type": "indirect", "valence_top_at": "zone-boundary point k = (0.5, 0, 0.5)", "conduction_bottom_at": "zone-boundary point k = (0, 0, 1)", "least_direct_gap_eV": 5.37, "least_direct_gap_at": "zone-boundary point k = (0.5, 0, 0.5)", "band_gap_with_spin_orbit_eV": 5.25}, "ground_state": {"method": "r²SCAN+rVV10", "program": "dft", "energy_above_hull_meV_per_atom": 58, "band_gap_eV": 4.64, "magnetic_order": "none"}, "notes_on_the_results": {"notes": ["The gap with spin–orbit coupling is HSE06's, less the 0.04 eV that the coupling takes from the gap in r²SCAN on this structure."], "on_the_method": {"known_error": "In our tests on ten ionic halides to which it gave 4 to 6 eV, HSE06 was 1.1 to 2.6 eV narrower than the measured band gap."}}, "run_times": {"this_property": ["HSE06 single point with band energies (12 atoms, 25 k-points, bands at 5 k-points): 18 s on 16 vCPUs (Intel Xeon).", "r²SCAN single point, 2 runs (12 atoms): 6 s (25 k-points) and 13 s (100 k-points) on 4 vCPUs (Intel Xeon).", "r²SCAN single point with band energies, 2 runs (12 atoms, 25 k-points): 10 s (bands at 16 k-points) and 14 s (bands at 30 k-points) on 4 vCPUs (Intel Xeon).", "r²SCAN+SOC single point with band energies (12 atoms, 25 k-points, with a search for the band edges over many further k-points): 8 s on 16 vCPUs (Intel Xeon).", "Together these used 9.8 vCPU-minutes.", "Of these, the runs added for a study of the band edges with spin–orbit coupling (methods run: r²SCAN, r²SCAN+SOC) used 5.0 vCPU-minutes.", "A calculation may also rest on runs that weren't added for it."]}}